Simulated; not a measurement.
{"formula": "Ag2GeS3", "space_group": "Cmc2_1", "property": "infrared spectrum", "method": {"name": "r²SCAN, from the harmonic vibrations at Γ and the Born charges", "program": "dft", "known_error": "In our tests of r²SCAN on 200 measured infrared and Raman lines of 41 crystals, half of the frequencies were within 1.6% and nine in ten within 7%, soft ones worst, but no intensity was compared with a measurement."}, "notes": ["By symmetry, the optical modes are 8A2, seen in Raman spectra alone; and 9A1 + 7B1 + 9B2, seen in both Raman and infrared spectra.", "The lines are at their harmonic, transverse frequencies. Stability away from Γ wasn't calculated. Only some are described one by one, mostly the strongest. Intensities are areas, averaged over directions and for a mole of the formula as it's written. A relative one has the largest as 100, and is null where symmetry forbids the line. Brackets give the direction of the field that is absorbed. Only the main shares of the kinetic energy are given. A line with no motion named may still stretch bonds.", "The remaining notes are on the crystal's structure and ground state.", "r²SCAN puts Cu's and Ag's filled d levels too high, so such a compound's gap is typically 0.6 to 1.1 eV too narrow, and can close."], "values": {"infrared_active_lines": 25, "strongest_line_cm-1": 414, "its_intensity_km_per_mol": 351, "total_intensity_km_per_mol": 1532, "highest_polar_longitudinal_frequency_cm-1": 438, "lines": [{"frequency_cm-1": 26, "symmetry": "A2", "relative_intensity": null, "raman_active": true, "kinetic_energy": "Ag 87%"}, {"frequency_cm-1": 208, "symmetry": "A1 (∥ c)", "relative_intensity": 70, "raman_active": true, "kinetic_energy": "S 76%"}, {"frequency_cm-1": 223, "symmetry": "B1 (∥ a)", "relative_intensity": 11, "raman_active": true, "kinetic_energy": "S 89%"}, {"frequency_cm-1": 230, "symmetry": "B2 (∥ b)", "relative_intensity": 25, "raman_active": true, "kinetic_energy": "S 84%"}, {"frequency_cm-1": 275, "symmetry": "A1 (∥ c)", "relative_intensity": 31, "raman_active": true, "kinetic_energy": "S 86%", "motion": "stretches Ge–S"}, {"frequency_cm-1": 325, "symmetry": "A1 (∥ c)", "relative_intensity": 54, "raman_active": true, "kinetic_energy": "S 89%", "motion": "stretches Ge–S"}, {"frequency_cm-1": 340, "symmetry": "B2 (∥ b)", "relative_intensity": 70, "raman_active": true, "kinetic_energy": "S 73%, Ge 27%", "motion": "stretches Ge–S"}, {"frequency_cm-1": 377, "symmetry": "B2 (∥ b)", "relative_intensity": 29, "raman_active": true, "kinetic_energy": "S 89%", "motion": "stretches Ge–S"}, {"frequency_cm-1": 414, "symmetry": "B1 (∥ a)", "relative_intensity": 100, "raman_active": true, "kinetic_energy": "S 66%, Ge 34%", "motion": "stretches Ge–S"}, {"frequency_cm-1": 415, "symmetry": "A2", "relative_intensity": null, "raman_active": true, "kinetic_energy": "S 65%, Ge 35%", "motion": "stretches Ge–S"}], "all_absorbing_lines_cm-1": [32, 40, 47, 49, 57, 62, 95, 97, 114, 143, 172, 187, 208, 223, 230, 237, 245, 247, 275, 302, 325, 340, 377, 398, 414], "their_relative_intensities": [0, 0, 0, 0, 1, 1, 0, 9, 4, 1, 2, 1, 70, 11, 25, 10, 6, 3, 31, 3, 54, 70, 29, 5, 100]}, "structure": {"cell": {"a": 11.823, "b": 7.039, "c": 6.45}, "sites": [["Ag", "8b", 0.1553, 0.1472, 0], ["Ge", "4a", 0, 0.3411, 0.4718], ["S", "4a", 0, 0.3587, 0.8354], ["S", "8b", 0.1563, 0.196, 0.389]], "relaxed_in": "r²SCAN", "starting_structure": "a calculated one from the Materials Project"}, "ground_state": {"method": "r²SCAN", "program": "dft", "energy_above_hull_meV_per_atom": 0, "magnetic_order": "none"}, "notes_on_the_results": {"notes": ["The Born charges, as means over directions and each element's atoms, are 1.09 for Ag, 3.11 for Ge and −1.76 for S."]}, "run_times": {"this_property": ["r²SCAN DFPT Γ-point phonons, permittivity and Born charges with their ground state (12 atoms, 96 k-points, 1,024-point k-mesh for the field's response in a reduced basis): 16 min on 16 vCPUs (Intel Xeon)."]}}